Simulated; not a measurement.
{"series": "Cu in place of Au at the dislocations of Au", "what_changes": "the dislocation", "about": "These values are gathered from the members' own records, and the series may have further members that aren't given here. A pair of members is compared in the methods that have both. The methods disagree on it if two put it in opposite orders, each by more than any stated margin, and it's otherwise too close to tell if one is within that margin. Signs are counted likewise. A percentage is null where the mean size is within the margin. Agreement between methods doesn't show that they're right.", "quantities": [{"quantity": "the binding energy at the best place found, in eV (positive for attraction)", "methods_and_checks": ["Plane-wave PAW DFT, on periodic arrays of dislocations 1 to 4 nm apart. PBEsol relaxed the structures, or RPBE those of Fe, Co and Ni, and the other methods are single points. This kind of calculation narrowly missed its check against measurements. r²SCAN gave 9 of 13 bindings within a factor of 1.5 (median error 18%), while H in Al, N in Fe, O in Ta and Ag in Al were 36 to 70% too weak. Differences between like cases had 13 of 16 signs right, but a median error of 53%, where 50% was allowed. That covers only the hosts Al, Fe, Ni, Cu, Ag, Ta and W."], "members": [{"member": "1/2⟨110⟩ 60° dislocation", "PBEsol": 0.11, "r²SCAN": 0.08, "RPBE": 0.07}, {"member": "1/2⟨110⟩ edge dislocation", "PBEsol": 0.11, "r²SCAN": 0.09, "RPBE": 0.07}], "agreement": {"margin": 0.03, "all methods": {"on_each_member's_sign": {"agree": 2, "disagree": 0}, "on_each_pair's_order": {"agree": 0, "disagree": 0, "too_close_to_tell": 1}}, "r²SCAN against PBEsol": {"on_each_member's_sign": {"agree": 2, "disagree": 0}, "on_each_pair's_order": {"agree": 0, "disagree": 0, "too_close_to_tell": 1}, "mean_difference": -0.025, "mean_absolute_difference_as_percent_of_the_mean_size": 22.7, "mean_absolute_difference_in_changes_between_members_as_percent_of_their_mean_size": null}, "RPBE against PBEsol": {"on_each_member's_sign": {"agree": 2, "disagree": 0}, "on_each_pair's_order": {"agree": 0, "disagree": 0, "too_close_to_tell": 1}, "mean_difference": -0.04, "mean_absolute_difference_as_percent_of_the_mean_size": 36.4, "mean_absolute_difference_in_changes_between_members_as_percent_of_their_mean_size": null}}}]}